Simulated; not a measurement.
{"formula": "CsRb4K3F8", "space_group": "R-3m", "property": "electric field gradients and quadrupole couplings", "method": {"name": "r²SCAN", "program": "dft", "known_error": "In our tests on 74 crystals, 83 quadrupole couplings of various elements lay typically 10% from the measured ones, and within 25% four times in five, though small ones can be far off."}, "notes": ["The gradients are for atoms at rest. Vzz is the tensor's principal value of largest size. A coupling is the size of eQVzz/h, for the isotope's tabulated quadrupole moment Q (Stone, IAEA, INDC(NDS)-0833, 2021). A site's number counts its element's sites in the structure's order.", "The remaining notes are on the crystal's structure and ground state.", "The gap of a halide in r²SCAN is typically 25 to 35% too narrow, by our tests."], "structure": {"cell": {"a": 7.891, "c": 19.332}, "sites": [["Cs", "3a", 0, 0, 0], ["Rb", "3b", 0, 0, 0.5], ["Rb", "9d", 0.5, 0, 0.5], ["K", "9e", 0.5, 0, 0], ["F", "6c", 0, 0, 0.2542], ["F", "18h", 0.1594, 0.8406, 0.5848]], "relaxed_in": "r²SCAN", "starting_structure": "a calculated one from the Alexandria database"}, "values": {"sites": {"Cs": {"Vzz_1e21_V_per_m2": 4.34, "asymmetry": 0.0, "isotope": "133Cs", "quadrupole_coupling_size_MHz": 0.36, "highest_NQR_line_MHz": 0.077}, "Rb1": {"Vzz_1e21_V_per_m2": -2.48, "asymmetry": 0.0, "isotope": "87Rb", "quadrupole_coupling_size_MHz": 7.99, "highest_NQR_line_MHz": 4.0}, "Rb2": {"Vzz_1e21_V_per_m2": 1.97, "asymmetry": 0.01, "isotope": "87Rb", "quadrupole_coupling_size_MHz": 6.37, "highest_NQR_line_MHz": 3.19}, "K": {"Vzz_1e21_V_per_m2": -0.85, "asymmetry": 0.02, "Vzz_axis": "at 51° to its shortest bond (to F)", "isotope": "39K", "quadrupole_coupling_size_MHz": 1.24, "highest_NQR_line_MHz": 0.622}, "F1": {"Vzz_1e21_V_per_m2": -0.068, "asymmetry": 0.0}, "F2": {"Vzz_1e21_V_per_m2": -1.46, "asymmetry": 0.05}}}, "ground_state": {"method": "r²SCAN", "program": "dft", "energy_above_hull_meV_per_atom": 19, "magnetic_order": "none"}, "notes_on_the_results": {"notes": ["Among the atoms of K, Vzz lies along 3 different directions."]}, "run_times": {"this_property": ["r²SCAN single point with electric field gradients (16 atoms, 5×5×5 k-mesh): 10 s on 4 vCPUs (Intel Xeon)."]}}